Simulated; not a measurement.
{"formula": "TiFe", "space_group": "Pm-3m", "property": "relaxed structure and ground state", "method": {"name": "revPBE+D3", "program": "dft", "in_general": "The crystal is relaxed with density functional theory in a plane-wave PAW code, using revPBE+D3, with spin. That is revPBE, a GGA functional, with the D3(BJ) correction for dispersion forces. DFT starts from a learned potential's guess (PET-MAD or PET-OMat) where that lies near the starting structure, and from the starting structure too where the guess goes far. A few collinear magnetic orders are tried wherever a moment survives, and the relaxation keeps the starting symmetry unless such an order lowers it. All this is at 0 K, for perfectly ordered crystals, without zero-point energy, spin–orbit coupling or a Hubbard U."}, "structure": {"cell": {"a": 2.905}, "sites": [["Ti", "1a", 0, 0, 0], ["Fe", "1b", 0.5, 0.5, 0.5]], "relaxed_in": "revPBE+D3", "starting_structure": "a measured one from the Crystallography Open Database", "before_relaxation": {"space_group": "Pm-3m", "cell": {"a": 2.976}, "sites": [["Ti", "1a", 0, 0, 0], ["Fe", "1b", 0.5, 0.5, 0.5]]}}, "values": {"volume_Å3_per_atom": 12.25, "density_g_per_cm3": 7.03, "formation_energy_eV_per_atom": -0.484, "band_gap_eV": 0.0, "magnetic_order": "none"}, "measured": ["Measured at an unlisted temperature: a = 2.976 Å (Ray et al., Metallurgical Transactions 3, 627, 1972; COD 1522778). The relaxed volume is 7.0% smaller."], "notes_on_the_results": {"notes": ["Relaxed TiFe: space group Pm-3m, 2 atoms in the primitive cell, 12.25 Å³ per atom, 7.03 g/cm³", "Neighbours: Ti has 8 Fe at 2.52 Å and 6 Ti at 2.90 Å. Fe has 8 Ti at 2.52 Å and 6 Fe at 2.90 Å.", "Formation energy: −0.484 eV per atom, from ω-Ti (space group P6/mmm; revPBE+D3 puts this form 19 meV per atom lower than hcp Ti) and ferromagnetic bcc Fe (space group Im-3m).", "Magnetism: no moments. No lower state came from starting with parallel or opposed spins.", "Band gap (revPBE+D3): none, so it is a metal. Its electrons could fill whole bands, but these overlap the next by at least 1.11 eV. The density of states at the Fermi level, averaged over about 0.1 eV, is 0.23 per eV per atom."]}, "run_times": {"this_calculation": ["revPBE+D3 single point, 12 runs: from 1 s (2 atoms, 2,000 k-points, light settings) to 45 s (4 atoms, 1,024 k-points, spin-polarised, light settings) on 4 vCPUs (Intel Xeon), summing to 1.8 min.", "revPBE+D3 relaxation, 2 runs (2 atoms): 5 s (3,456 k-points, 4 steps) and 25 s (8,788 k-points, 3 steps) on 4 vCPUs (Intel Xeon).", "revPBE+D3 single point with band energies (2 atoms, 2,048 k-points, bands at 288 k-points): 2 s on 4 vCPUs (Intel Xeon).", "s-dftd3, D3 dispersion energies at several volumes (2 atoms): 1 s on 4 vCPUs (AMD EPYC).", "Together these used 9.5 vCPU-minutes."]}}